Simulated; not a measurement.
{"material": "amorphous Si₇₀B₁₅La₁₅ oxide", "family": "silicate glasses and oxynitrides", "design": {"base": "Si", "second": "B", "second_percent": 15, "third": "La", "third_percent": 15, "fourth": null, "fourth_percent": 0, "nitrogen": 0}, "nominal_atomic_percent": {"B": 5.26, "La": 5.26, "O": 64.91, "Si": 24.56}, "method": "One cell of this glass, which learned potentials quenched from the melt and DFT then relaxed. One cell's values scatter about the glass's. Springs kept the hot anions from pairing. So fast a quench leaves more disorder than a real glass has, and the composition may really crystallise or unmix. VASP then calculated the cells in r²SCAN+rVV10 at one k-point, without spin. A cell counts as relaxed if no force is over 0.15 eV/Å. A learned potential proposes how the ions follow a strain or a field, and directions in which it slides are pinned. That can leave one cell's modulus a fifth too high. The moduli are Voigt's averages, an upper bound. Neighbours are counted within 1.32 times the cation's usual distance to its three nearest anions, and their means are over the cations. The mean bond length averages each kind of bond's median. The formation energy is from the elements' crystals and molecules, whose runs had their own cutoff and k-meshes, with no correction. The electrons' responses are plain r²SCAN's. The spectrum is of independent electrons on a finer mesh, with the empty bands raised by HSE06's shift. Tauc's line is fitted where α is 30,000 to 200,000 per cm, and no gap is given where it ends well below the cells' lowest transitions. The index is at 633 nm, from ε∞ in a finite field, with that spectrum's dispersion.", "check_against_measurements": {"summary": "Against measurements on dense films and bulk glasses of oxides and oxynitrides, this method's mean error, and its root-mean-square error in a change, were: density 1% low and 5% (45 cases); Young's modulus 18% low and 21% (29 cases); index 1% high and 3% (34 cases); dielectric constant κ 3% low and 37% (76 cases); Tauc gap 13% low and 23% (31 cases, and 1 with no value). Over amorphous materials of all sorts, they were 1% high and 2% for 50 bond lengths, and 1% high and 13% for 53 coordination numbers. No formation energy or thermal conductivity was compared.", "properties": {"density": {"bar": "met", "least_change_taken_as_resolved": "12%"}, "Young's modulus": {"bar": "missed, with an error in a change of 21% (23% among films), against a bar of 11% and 64% for predicting no change", "least_change_taken_as_resolved": "26%"}, "refractive index": {"bar": "missed, with an error in a change of 4.1% among films, against a bar of 3.5% and 19% for predicting no change", "least_change_taken_as_resolved": "7%"}, "dielectric constant κ": {"bar": "missed, with an error in a change of 37% (45% among films), against a bar of 15% and 90% for predicting no change", "least_change_taken_as_resolved": "57%"}, "Tauc gap": {"bar": "missed, with an error in a change of 23%, against a bar of 9% and 39% for predicting no change", "least_change_taken_as_resolved": "26%"}, "mean bond length": {"bar": "missed, with an error in a change of 2.7% among films, against a bar of 2% and 22% for predicting no change", "least_change_taken_as_resolved": "4%"}, "mean coordination number": {"bar": "missed, with an error in a change of 13% (15% among films), against a bar of 10% and 69% for predicting no change", "least_change_taken_as_resolved": "17%"}}}, "caution": "Some of these results are doubtful; see the notes after them.", "atoms_in_the_cell": {"B": 5, "La": 5, "O": 63, "Si": 24}, "density_g_per_cm3": 3.158, "youngs_modulus_gpa": 79.64, "mean_coordination": 4.412, "mean_bond_length_angstrom": 1.82, "formation_energy_ev_per_atom": -3.037, "static_dielectric_constant": 7.328, "refractive_index": 1.615, "tauc_gap_ev": 6.485, "bulk_modulus_gpa": 52.231, "shear_modulus_gpa": 31.961, "electronic_dielectric_constant": 2.576, "hse06_gap_between_levels_at_gamma_ev": 5.852, "failures": [], "structure_from_the_learned_potential": {"cubic_cell_side_angstrom": 10.887, "positions_angstrom": {"B": [[1.493, 2.699, 8.32], [2.952, 9.618, 3.826], [1.552, 5.565, 9.508], [2.982, 9.644, 6.56], [9.338, 2.904, 3.4]], "La": [[6.042, 2.741, 3.004], [6.507, 9.84, 8.347], [4.972, 0.035, 0.653], [9.295, 7.265, 7.893], [8.096, 3.289, 6.668]], "O": [[9.343, 1.492, 7.033], [6.175, 3.877, 5.382], [8.75, 4.489, 8.616], [0.231, 5.514, 9.107], [2.352, 5.789, 2.423], [10.316, 5.918, 4.041], [1.218, 1.09, 2.924], [1.197, 2.442, 0.809], [8.094, 3.383, 3.554], [2.555, 5.57, 8.591], [0.187, 2.609, 8.71], [8.24, 8.368, 0.923], [3.631, 1.666, 1.729], [5.048, 0.81, 4.817], [5.001, 6.399, 9.138], [0.64, 6.133, 6.471], [4.584, 3.789, 8.866], [6.235, 0.316, 2.675], [2.744, 8.207, 6.834], [1.83, 3.336, 7.142], [6.518, 6.456, 0.388], [9.646, 1.741, 4.049], [10.322, 8.162, 2.827], [1.814, 5.565, 10.843], [10.564, 3.829, 5.678], [2.026, 10.45, 7.264], [4.351, 4.91, 4.002], [6.013, 6.612, 5.113], [8.551, 6.174, 2.138], [2.612, 6.612, 4.86], [2.49, 2.235, 9.115], [6.498, 0.798, 7.014], [10.051, 3.984, 0.126], [0.571, 8.206, 5.197], [7.877, 10.733, 0.183], [6.207, 9.237, 4.609], [9.035, 6.3, 10.397], [2.059, 10.707, 0.816], [6.885, 2.165, 0.765], [3.985, 6.927, 0.685], [7.338, 8.251, 6.767], [10.471, 9.645, 0.326], [8.56, 9.033, 9.305], [4.132, 1.924, 7.072], [4.409, 10.116, 6.945], [1.977, 4.048, 4.525], [5.442, 8.762, 10.302], [8.268, 7.67, 4.323], [1.592, 7.978, 0.911], [8.883, 5.648, 6.202], [1.727, 9.312, 9.62], [9.546, 1.632, 1.072], [0.123, 8.558, 7.74], [10.608, 10.361, 4.278], [8.698, 1.69, 9.513], [4.424, 5.356, 6.755], [2.913, 9.903, 5.12], [1.043, 1.642, 5.36], [10.344, 3.488, 2.641], [4.121, 9.816, 3.081], [10.776, 0.059, 8.787], [4.875, 1.115, 9.515], [1.853, 9.197, 3.135]], "Si": [[4.989, 0.711, 6.459], [0.402, 8.984, 3.828], [1.198, 3.203, 5.673], [8.057, 6.786, 0.729], [9.728, 4.912, 9.78], [9.969, 1.414, 8.482], [2.073, 1.297, 1.577], [8.897, 9.462, 10.824], [0.186, 0.992, 4.153], [5.225, 7.178, 10.558], [1.681, 7.342, 5.979], [9.323, 6.977, 3.322], [8.199, 1.463, 0.177], [5.272, 5.197, 5.375], [4.143, 5.267, 8.345], [10.331, 5.438, 5.571], [10.576, 2.888, 1.16], [2.768, 5.333, 3.915], [1.205, 9.413, 0.246], [0.949, 9.815, 8.271], [4.072, 2.236, 8.678], [6.953, 7.921, 5.229], [2.438, 6.606, 1.022], [5.458, 10.428, 3.843]]}}, "structure_relaxed_by_dft": {"cubic_cell_side_angstrom": 10.852, "positions_angstrom": {"B": [[1.499, 2.576, 8.336], [3.024, 9.539, 3.802], [1.563, 5.548, 9.538], [3.045, 9.652, 6.485], [9.303, 2.843, 3.401]], "La": [[5.977, 2.77, 2.968], [6.549, 9.888, 8.28], [5.023, 0.056, 0.618], [9.262, 7.164, 7.832], [7.958, 3.207, 6.583]], "O": [[9.306, 1.477, 6.91], [6.065, 3.909, 5.265], [8.764, 4.475, 8.508], [0.234, 5.5, 9.176], [2.23, 5.904, 2.531], [10.247, 5.826, 4.04], [1.439, 1.243, 3.025], [1.204, 2.457, 0.817], [8.05, 3.271, 3.648], [2.52, 5.576, 8.565], [0.222, 2.339, 8.754], [8.254, 8.319, 0.958], [3.705, 1.727, 1.643], [5.055, 0.877, 4.742], [4.936, 6.411, 9.185], [0.365, 6.135, 6.552], [4.562, 3.806, 8.89], [6.27, 0.356, 2.633], [2.851, 8.243, 6.741], [1.752, 3.311, 7.195], [6.451, 6.479, 0.445], [9.697, 1.682, 3.985], [10.37, 8.02, 2.776], [1.885, 5.541, 0.012], [10.444, 3.773, 5.703], [2.061, 10.455, 7.194], [4.19, 5.067, 4.055], [5.974, 6.661, 5.083], [8.512, 6.094, 2.127], [2.305, 6.558, 5.099], [2.54, 2.157, 9.108], [6.524, 0.911, 6.917], [9.946, 3.89, 0.078], [0.441, 8.266, 5.258], [7.801, 10.653, 0.149], [6.242, 9.275, 4.607], [8.933, 6.24, 10.344], [2.034, 10.695, 0.925], [6.905, 2.176, 0.71], [3.947, 7.009, 0.783], [7.378, 8.255, 6.734], [10.421, 9.687, 0.285], [8.552, 8.916, 9.271], [4.148, 2.009, 7.013], [4.464, 10.167, 6.891], [1.894, 4.011, 4.556], [5.435, 8.782, 10.264], [8.261, 7.672, 4.258], [1.518, 7.978, 0.837], [8.682, 5.608, 6.128], [1.769, 9.46, 9.612], [9.55, 1.542, 1.006], [0.548, 8.243, 7.689], [10.708, 10.314, 3.998], [8.65, 1.534, 9.398], [4.458, 5.39, 6.786], [2.969, 9.973, 5.056], [1.008, 1.593, 5.437], [10.232, 3.478, 2.584], [4.177, 9.784, 3.033], [10.584, 10.646, 8.479], [4.969, 1.111, 9.404], [1.976, 8.934, 3.171]], "Si": [[5.003, 0.797, 6.386], [0.469, 8.857, 3.787], [1.127, 3.169, 5.717], [8.009, 6.744, 0.741], [9.672, 4.872, 9.738], [9.913, 1.266, 8.349], [2.136, 1.362, 1.588], [8.859, 9.401, 10.784], [0.291, 0.981, 4.123], [5.169, 7.214, 10.582], [1.456, 7.454, 6.262], [9.306, 6.908, 3.293], [8.185, 1.413, 0.128], [5.201, 5.26, 5.349], [4.115, 5.284, 8.354], [10.164, 5.37, 5.571], [10.52, 2.843, 1.133], [2.584, 5.414, 4.047], [1.19, 9.453, 0.258], [1.044, 9.728, 8.188], [4.107, 2.247, 8.64], [6.964, 7.929, 5.193], [2.395, 6.637, 1.094], [5.493, 10.434, 3.802]]}}, "notes_on_the_results": {"known_limit": "Over the 6 cells of amorphous Si₇₀B₁₅La₁₅ oxide, 2 of the 31 B atoms have only two neighbours. The learned potential's fast quench often leaves such atoms, so boron's coordination here, and the properties that depend on it, needn't be a real glass's."}, "run_times": ["melt and quench on the learned potential PET-MAD-S 1.6 (with VASP's single points, to correct its pressure), 6 runs (97 to 102 atoms): 3,714 to 5,139 s each on 4 vCPUs (AMD EPYC, Intel Xeon).", "r²SCAN+rVV10 relaxation in VASP, 6 runs (97 to 102 atoms): 290 to 1,336 s each on 16 vCPUs (AMD EPYC, Intel Xeon).", "r²SCAN response to a field in VASP, 4 runs (97 atoms): 1,039 to 1,131 s each on 16 vCPUs (Intel Xeon).", "r²SCAN response to a field in VASP (again, by damped steps, as the Born charges had missed their sum rule), 2 runs (97 atoms): 2,833 to 3,652 s each on 16 vCPUs (AMD EPYC).", "r²SCAN+rVV10 force constants in VASP, 4 runs (97 atoms): 904 to 1,131 s each on 16 vCPUs (AMD EPYC, Intel Xeon).", "r²SCAN+rVV10 elastic constants in VASP, 6 runs (97 to 102 atoms): 702 to 2,259 s each on 16 vCPUs (AMD EPYC, Intel Xeon).", "HSE06 levels in VASP, 4 runs (97 atoms): 181 to 256 s each on 16 vCPUs (AMD EPYC, Intel Xeon).", "r²SCAN optical spectrum in VASP, 4 runs (97 atoms): 443 to 765 s each on 16 vCPUs (AMD EPYC, Intel Xeon)."]}